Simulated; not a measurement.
{"formula": "MgZnTi2O6", "space_group": "R3", "property": "second-order optical susceptibility", "method": {"name": "r²SCAN perturbation theory to third order, for the electrons at low frequency with the ions held", "program": "The DFT code, with our own scripts for the figures over directions", "known_error": "In our tests on 17 crystals with gaps over 1.5 eV in r²SCAN, a main entry was typically 15% from the one measured with infrared light and at worst 3 times it, in NaNO₂, and small entries were far rougher."}, "notes": ["The response has local fields but no excitons, and keeps r²SCAN's own gap, which is about 3.9 eV on its k-mesh, though a mesh can miss the band edges.", "d is half of χ⁽²⁾, in Voigt's notation with x along a and z along c. Symmetry, and Kleinman's at low frequency, gives the entries that aren't listed, and all change sign in the inverted crystal.", "A powder's d is Kurtz and Perry's root mean square over orientations, which ignores phase matching. The largest d is a size, without its sign.", "r²SCAN can make the gap of an oxide of Zn far too narrow and the electrons' response too large, as in our tests it made ZnO's d₃₃ three times what Zu et al. (arXiv:2304.14532) measured.", "The remaining notes are on the crystal's structure and ground state.", "In a wide-gap oxide of Ti, V, Nb, Ta, Mo or W, the gap in r²SCAN is typically 0 to 15% below the measured edge of absorption, by our tests."], "structure": {"cell": {"a": 5.06, "c": 13.89}, "sites": [["Mg", "3a", 0, 0, 0], ["Zn", "3a", 0, 0, 0.2847], ["Ti", "3a", 0, 0, 0.4995], ["Ti", "3a", 0, 0, 0.7895], ["O", "9b", 0.0167, 0.6482, 0.0669], ["O", "9b", 0.0399, 0.3506, 0.5592]], "relaxed_in": "r²SCAN", "starting_structure": "a calculated one from the Materials Project"}, "values": {"powder_d_pm_per_V": 2.33, "largest_d_with_pump_and_harmonic_polarised_alike_pm_per_V": 3.18, "light_polarised_for_that_d": "at θ = 74° from z and φ = 11° from x", "d_pm_per_V": {"d11": 2.39, "d33": 1.8, "d22": -1.51, "d31": 0.82}, "refractive_indices_for_light_polarised": {"across c": 2.283, "along c": 2.037}, "miller_ratio_pm_per_V": 0.041}, "ground_state": {"method": "r²SCAN", "program": "dft", "energy_above_hull_meV_per_atom": 4, "magnetic_order": "none"}, "notes_on_the_results": {"notes": ["Miller's ratio is the powder's d over the cube of the mean linear susceptibility. The run bounds its own numerical error at 0.01 pm/V in an entry of d."]}, "run_times": {"this_property": ["r²SCAN DFPT Raman tensors and χ⁽²⁾ with their ground state (10 atoms, 3×3×3 k-mesh, 4×4×4 k-mesh for the density and further k-points of its own for the field's response): 28 s on 16 vCPUs (Intel Xeon)."]}}